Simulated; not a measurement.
{"material": "ZrAs on AlGaN₂(000-1)", "family": "contacts to nitride semiconductors", "design": {"semiconductor": "AlGaN2", "face": "(000-1)", "contact": "ZrAs"}, "name": "ZrAs on AlGaN₂(000-1)", "semiconductor": "AlGaN2", "semiconductor_face": "(000-1)", "contact": "ZrAs", "contact_structure": "relaxed from COD 9008970", "contact_space_group": "P6_3/mmc", "spin": "none, so any magnetic order is left out", "terminating_element": null, "segregated_element": null, "method": "Periodic cells of alternating semiconductor and contact, each with two interfaces and its own orientation of the contact, which takes the strain. The learned potential PET-MAD chose each cell's endings and arrangement. Our DFT code then relaxed all but the semiconductor's middle in r²SCAN (PAW, 480 eV). A barrier joins r²SCAN's Fermi level to the bulk's HSE06 band edges through the electrostatic potential in that middle, with spin–orbit coupling in the valence edge. It is the named face's, and the interface energy is the mean of that face's and the opposite one's. The interface energy is against the bulk semiconductor and the strained contact, whose strain energy is the learned potential's, at the chemical potentials given, which are in the middle of any range that is left free, and against the pure element for any added atoms. That with no reservoir has each cell at the potentials that favour it least, of those that the two crystals allow with the difference between the two mixed elements held as given. A relaxation has settled once its forces are under 0.12 eV/Å and the next step promises under 0.03 eV, or once they are under 0.35 eV/Å and two steps have gained under 0.03 eV.", "check_against_measurements": {"summary": "This method failed its comparison with measurements on such contacts. Against published electron barriers of 13 contacts on GaN and AlN, it was 1.16 eV off (root mean square), though studies of n-type and p-type layers differ by more than that among themselves. Within one study, the difference between two contacts was 1.00 eV off, which is worse than the 0.42 eV of predicting none. AlGaN₂, BN, most compounds and interface energies are unchecked. That comparison came before the search was made to favour stoichiometric faces, and a rerun of most of its cases was still worse than predicting none. The calculated gaps of GaN and AlN are 3.15 and 5.61 eV, against a measured 3.43 (Liu et al., MRS Proceedings) and 6.02 (Physical Review B 82, 075208, 2010). So these values are this method's, and aren't known to be a real contact's.", "properties": {}}, "notes": ["with one cell, the barrier is that of the arrangement found, and another search could give a different one", "across this face the ordered alloy is a stack of pure planes, and each face is tried with only three of its four endings, so which parent compound's layer the contact meets, and a surplus of up to a plane, needn't be a preference", "on this polar face the barrier is rough, as the potential's slope in the semiconductor's middle is followed in a straight line to the face", "arsenic's chemical potential is against its layers as r²SCAN relaxed them, which lie much further apart than in grey arsenic", "every interface is clean and at 0 K; the search lets the outer 3 to 4 Å of each crystal mix, which for a reactive metal can take up most or all of the contact, as that may be only 11 Å thick", "the search is short and can miss the lowest arrangement, and the barriers have no image lowering or band bending", "the k-mesh is shifted to leave out the zone's centre, so states at a band's very edge aren't sampled; a negative barrier means that the Fermi level lies in the band, and its size is rough", "VASP supplied the band edges' small steps from the k-mesh to the true extrema, and the spin–orbit shift", "the two mixed elements' chemical potentials differ as the energies of formation of AlN and GaN do, or as nearly as the contact allows", "in choosing the cells, any more or less N than a stoichiometric face has was priced at whichever end of the semiconductor's range of chemical potentials favours it least", "AlGaN₂ is an ordered crystal, which stands for the alloy with equal parts", "the search could add or remove outer atoms, so the element that meets the contact needn't be the one that usually ends this face"], "caution": "Some of these results are doubtful; see the notes after them.", "electron_barrier_eV": 0.51, "hole_barrier_eV": 3.67, "hse06_band_gap_eV": 4.18, "interface_energy_J_per_m2": 0.16, "interface_energy_with_no_reservoir_J_per_m2": 1.7, "values_are": "means over the cells", "cells_without_a_result": 0, "barrier_standard_error_eV": 0.27, "barrier_standard_error_is": "from the 0.27 eV by which such a contact's cells usually scatter", "chemical_potentials_against_the_elements_eV": {"Al": -2.6, "Ga": -0.65, "N": -0.65, "Zr": -1.34, "As": -1.34}, "cells": [{"contact_face": "(0001)", "contact_strains_percent": [-5.2, -5.2], "area_angstrom2": 34.3, "formula": "Al15As12Ga16N35Zr15", "electron_barrier_eV": 0.51, "hole_barrier_eV": 3.67, "interface_energy_J_per_m2": 0.16, "rough_electron_barrier_at_the_opposite_face_eV": 2.11, "k_mesh": [6, 6, 1], "largest_force_eV_per_angstrom": 0.133, "relaxation_settled": true, "thickest_mixed_layer_angstrom": 0.4, "contact_atoms": 27, "contact_atoms_over_3.6_angstrom_from_the_semiconductors": 15, "structure_from_the_learned_potential": {"lattice_angstrom": [[6.291, 0.0, 0.0], [3.145, 5.448, 0.0], [-0.006, 1.816, 36.801]], "species": ["As", "As", "As", "Zr", "Zr", "Zr", "N", "N", "N", "Ga", "Ga", "Ga", "N", "N", "N", "N", "Ga", "Al", "Al", "Al", "Al", "N", "N", "N", "N", "Ga", "Ga", "Ga", "Ga", "N", "N", "N", "N", "Al", "Al", "Al", "Al", "N", "N", "N", "N", "Ga", "Ga", "Ga", "Ga", "N", "N", "N", "N", "Al", "Al", "Al", "Al", "N", "N", "N", "N", "Ga", "Ga", "Ga", "Ga", "N", "N", "N", "N", "Al", "Al", "Al", "N", "N", "N", "N", "Zr", "Zr", "Zr", "As", "As", "As", "Zr", "Zr", "Zr", "As", "As", "As", "Zr", "Zr", "Zr", "As", "As", "As", "Zr", "Zr", "Zr"], "cartesian_positions_angstrom": [[7.425, 3.638, -12.601], [4.183, 5.383, -12.602], [4.172, 1.862, -12.603], [6.313, 1.809, -10.752], [6.311, 5.441, -10.714], [3.191, 3.611, -10.624], [8.273, 5.68, -9.921], [1.989, 1.596, -9.927], [5.497, 3.62, -9.934], [6.152, 3.618, -7.958], [1.638, 1.031, -7.961], [4.798, 0.794, -7.962], [6.293, 5.445, -7.349], [7.784, 2.807, -7.261], [0.116, 0.028, -7.261], [4.684, 2.611, -7.261], [3.143, 3.634, -7.868], [0.034, 0.009, -5.362], [7.841, 2.746, -5.362], [6.294, 5.447, -5.398], [4.712, 2.69, -5.362], [4.726, 0.881, -4.817], [6.266, 3.638, -4.817], [1.594, 0.925, -4.817], [3.146, 3.63, -4.826], [4.718, 0.908, -2.846], [6.291, 3.632, -2.846], [1.573, 0.908, -2.846], [3.145, 3.632, -2.846], [0.0, 0.0, -2.178], [7.864, 2.724, -2.178], [6.291, 5.448, -2.178], [4.718, 2.724, -2.178], [0.0, 0.0, -0.286], [7.864, 2.724, -0.286], [6.291, 5.448, -0.286], [4.718, 2.724, -0.286], [4.718, 0.908, 0.286], [6.291, 3.632, 0.286], [1.573, 0.908, 0.286], [3.145, 3.632, 0.286], [4.718, 0.908, 2.252], [6.291, 3.632, 2.252], [1.573, 0.908, 2.252], [3.145, 3.632, 2.252], [0.0, 0.0, 2.919], [7.864, 2.724, 2.919], [6.291, 5.448, 2.919], [4.718, 2.724, 2.919], [0.001, 0.0, 4.796], [7.865, 2.725, 4.797], [6.292, 5.448, 4.797], [4.72, 2.724, 4.797], [4.72, 0.906, 5.4], [6.291, 3.632, 5.39], [1.571, 0.908, 5.4], [3.146, 3.634, 5.4], [6.291, 3.633, 7.326], [4.714, 0.908, 7.334], [1.575, 0.913, 7.334], [3.148, 3.63, 7.335], [0.0, 0.002, 8.076], [4.722, 2.724, 8.019], [3.142, -0.002, 8.02], [1.572, 2.73, 8.019], [4.722, 2.719, 9.882], [6.282, 5.449, 9.883], [1.578, 2.733, 9.882], [6.292, 3.632, 10.488], [3.161, 3.45, 10.634], [4.549, 0.99, 10.634], [1.724, 1.014, 10.636], [-0.001, 0.003, 10.208], [3.149, 1.817, 12.304], [6.299, 3.626, 12.655], [5.29, 1.676, 13.916], [1.971, 0.026, 13.916], [2.199, 3.73, 13.919], [4.218, 3.603, 15.594], [7.316, 5.443, 15.596], [1.069, 1.839, 15.596], [3.153, 1.812, 17.39], [6.299, 3.626, 17.4], [3.155, 5.443, 17.365], [7.362, 5.448, 19.187], [1.053, 1.799, 19.189], [4.193, 3.638, 19.188], [5.243, 1.832, 20.812], [2.093, 3.609, 20.811], [5.276, 5.44, 20.81], [3.154, 1.811, 22.454], [6.302, 3.629, 22.462], [3.156, 5.443, 22.367]]}, "structure_relaxed_in_r2scan": {"lattice_angstrom": [[6.291, 0.0, 0.0], [3.145, 5.448, 0.0], [0.003, 1.812, 36.734]], "species": ["As", "As", "As", "Zr", "Zr", "Zr", "N", "N", "N", "Ga", "Ga", "Ga", "N", "N", "N", "N", "Ga", "Al", "Al", "Al", "Al", "N", "N", "N", "N", "Ga", "Ga", "Ga", "Ga", "N", "N", "N", "N", "Al", "Al", "Al", "Al", "N", "N", "N", "N", "Ga", "Ga", "Ga", "Ga", "N", "N", "N", "N", "Al", "Al", "Al", "Al", "N", "N", "N", "N", "Ga", "Ga", "Ga", "Ga", "N", "N", "N", "N", "Al", "Al", "Al", "N", "N", "N", "N", "Zr", "Zr", "Zr", "As", "As", "As", "Zr", "Zr", "Zr", "As", "As", "As", "Zr", "Zr", "Zr", "As", "As", "As", "Zr", "Zr", "Zr"], "cartesian_positions_angstrom": [[7.389, 3.639, -12.61], [4.178, 5.405, -12.61], [4.169, 1.85, -12.612], [6.294, 1.814, -10.761], [6.294, 5.447, -10.727], [3.151, 3.629, -10.625], [8.274, 5.658, -9.921], [1.977, 1.613, -9.925], [5.48, 3.628, -9.925], [6.147, 3.614, -7.957], [1.631, 1.043, -7.957], [4.808, 0.791, -7.956], [6.292, 5.448, -7.343], [7.784, 2.815, -7.253], [0.12, 0.024, -7.252], [4.681, 2.609, -7.252], [3.147, 3.632, -7.96], [0.035, 0.005, -5.377], [7.843, 2.751, -5.377], [6.292, 5.448, -5.405], [4.706, 2.692, -5.377], [4.725, 0.881, -4.803], [6.265, 3.64, -4.803], [1.594, 0.927, -4.803], [3.146, 3.632, -4.803], [4.718, 0.908, -2.846], [6.291, 3.632, -2.846], [1.573, 0.908, -2.846], [3.145, 3.632, -2.846], [0.0, 0.0, -2.178], [7.864, 2.724, -2.178], [6.291, 5.448, -2.178], [4.718, 2.724, -2.178], [0.0, 0.0, -0.286], [7.864, 2.724, -0.286], [6.291, 5.448, -0.286], [4.718, 2.724, -0.286], [4.718, 0.908, 0.286], [6.291, 3.632, 0.286], [1.573, 0.908, 0.286], [3.145, 3.632, 0.286], [4.718, 0.908, 2.252], [6.291, 3.632, 2.252], [1.573, 0.908, 2.252], [3.145, 3.632, 2.252], [0.0, 0.0, 2.919], [7.864, 2.724, 2.919], [6.291, 5.448, 2.919], [4.718, 2.724, 2.919], [0.001, -0.0, 4.803], [7.864, 2.725, 4.806], [6.292, 5.447, 4.806], [4.72, 2.724, 4.806], [4.722, 0.906, 5.394], [6.292, 3.632, 5.385], [1.571, 0.907, 5.394], [3.148, 3.635, 5.394], [6.294, 3.632, 7.336], [4.72, 0.904, 7.347], [1.573, 0.91, 7.347], [3.151, 3.633, 7.347], [0.003, -0.0, 8.066], [4.725, 2.721, 8.004], [3.144, -0.002, 8.004], [1.576, 2.728, 8.004], [4.728, 2.716, 9.888], [6.285, 5.447, 9.888], [1.581, 2.732, 9.887], [6.295, 3.632, 10.449], [3.164, 3.448, 10.599], [4.555, 0.987, 10.598], [1.728, 1.013, 10.598], [0.004, -0.0, 10.239], [3.153, 1.816, 12.359], [6.293, 3.628, 12.629], [5.272, 1.716, 13.943], [2.004, 0.026, 13.938], [2.172, 3.702, 13.94], [4.206, 3.633, 15.606], [7.339, 5.436, 15.603], [1.047, 1.822, 15.603], [3.149, 1.816, 17.369], [6.294, 3.632, 17.387], [3.15, 5.446, 17.362], [7.354, 5.451, 19.15], [1.05, 1.804, 19.15], [4.193, 3.635, 19.15], [5.241, 1.829, 20.764], [2.091, 3.614, 20.758], [5.266, 5.444, 20.759], [3.15, 1.812, 22.405], [6.298, 3.629, 22.408], [3.152, 5.443, 22.342]]}}], "notes_on_the_results": {"notes": ["in cell 1 one or more of the contact's atoms have at least four N neighbours, as in their nitride, which the mixed layer's thickness can miss; the barrier is that of this reacted interface", "in cell 1 the two interfaces together hold much more N than the semiconductor's formula gives, as the search could add and remove atoms; a real contact with less N to draw on could have another barrier", "the search could add or remove atoms at the chemical potentials given, as if from a reservoir, and the interface energy includes what that gained; had the two crystals been their only source, with pure elements left over or the alloy's proportions shifted, the same cells would give 1.70 J/m², or less if those elements reacted in turn"]}, "run_times": ["structure search with the learned potential PET-MAD (93 atoms): 469 s on 16 vCPUs (AMD EPYC).", "r²SCAN relaxation in our DFT code (93 atoms): 414 s on 16 vCPUs (Intel Xeon).", "r²SCAN single point in our DFT code (93 atoms): 475 s on 16 vCPUs (Intel Xeon)."]}